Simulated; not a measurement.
{"formula": "LaBiV2O8", "space_group": "I-4m2", "property": "effective masses", "method": {"name": "r²SCAN without spin–orbit coupling or phonons, as the bare bands' conductivity masses, averaged over each edge's carriers at 300 K", "program": "The DFT code and BoltzTraP2 26.3.1", "known_error": "Without spin–orbit coupling, masses in compounds of Tl, Pb, Bi, Po or At can be far off, and in our tests on two lead chalcogenides were about four times the measured ones or more."}, "notes": ["A carrier's mass is the harmonic mean over directions.", "The distance to the next band is the least at one k-point, among the states within 0.1 eV of the edge.", "Spin–orbit coupling on its heavy atoms can change the masses markedly.", "Coordinates of k are in the reciprocal axes of the conventional cell.", "The remaining notes are on the crystal's structure and ground state.", "With spin–orbit coupling a gap in r²SCAN is usually too narrow, so it needn't be nearer the real one than the gap without."], "caution": "Some of these results are doubtful; see the notes after them.", "values": {"electron_mass_mₑ": 1.8, "electron_masses_by_direction_mₑ": {"in the ab plane": 2.8, "along c": 1.1}, "electron_density_of_states_mass_mₑ": 2.9, "effective_density_of_conduction_states_at_300_K_per_cm3": 1.3e+20, "conduction_bottom_at": "Γ", "distance_to_the_next_conduction_band_eV": 0.27, "hole_mass_mₑ": 1.8, "hole_masses_by_direction_mₑ": {"in the ab plane": 2.8, "along c": 1.1}, "hole_density_of_states_mass_mₑ": 3.1, "effective_density_of_valence_states_at_300_K_per_cm3": 1.4e+20, "valence_top_at": "zone-boundary point k = (0.5, 0.5, 0.5)", "distance_to_the_next_valence_band_eV": 0.24}, "structure": {"cell": {"a": 7.389, "c": 6.494}, "sites": [["La", "2a", 0, 0, 0], ["Bi", "2c", 0, 0.5, 0.25], ["V", "2b", 0, 0, 0.5], ["V", "2d", 0, 0.5, 0.75], ["O", "8i", 0.1804, 0, 0.6656], ["O", "8i", 0.323, 0, 0.0799]], "relaxed_in": "r²SCAN", "starting_structure": "a calculated one from the Materials Project"}, "ground_state": {"method": "r²SCAN", "program": "dft", "energy_above_hull_meV_per_atom": 7, "magnetic_order": "none"}, "notes_on_the_results": {"notes": ["HSE06 puts the conduction bottom near k = (0, 0, 0.54), so the electrons' masses may differ from these.", "With spin–orbit coupling the conduction bottom is at a point near k = (0.08, 0.08, 0.56), so the electrons' masses may differ from these.", "The remaining notes are on the crystal's structure and ground state.", "Without spin–orbit coupling, a wide gap in r²SCAN of an oxide of Bi is typically within about 10% of the measured edge of absorption."]}, "run_times": {"this_property": ["r²SCAN single point with band energies (12 atoms, 45 k-points, bands at 40 k-points): 14 s on 4 vCPUs (AMD EPYC).", "r²SCAN single point with band energies, 4 runs (12 atoms, 45 k-points): from 14 s (bands at 169 k-points) to 27 s (bands at 320 k-points) on 16 vCPUs (AMD EPYC), summing to 85 s.", "BoltzTraP2, band interpolation and Boltzmann transport (12 atoms, 7 bands, 369 irreducible k-points): 9 s on 4 vCPUs (AMD EPYC).", "Together these used 24 vCPU-minutes."]}}